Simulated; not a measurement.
{"formula": "YbRh", "space_group": "Pm-3m", "property": "orbital make-up of the electronic states", "method": {"name": "r²SCAN, with Löwdin's projections of the states", "program": "our DFT code", "known_error": "In our tests on 61 crystals, our DFT code and VASP agreed within 0.05 eV on a centre and 1 point on a share nine times in ten, but another choice of orbitals often changes a share by 10 to 60% of itself, and typically moves a centre by 0.1 eV, or by 0.3 for an early metal's d and 0.7 for a metal's p."}, "notes": ["Our DFT code projects the states on free atoms' orbitals, made orthogonal by Löwdin's method, and our own script averages over energy, so counts and shares are approximate.", "A shell's centre is the mean energy of the middle 80% of its filled states, over all its element's atoms, and its marks are the means around their 10% and 90% points. Its count includes its share of the bonds, so a formally empty shell has one too.", "Energies are from the Fermi level, and states are counted down to −12 eV, or −17 for Yb 5d. A shell may have gaps between its marks, so its centre is a mean and needn't be a level. Weight in a distant band can pull a mark far out, and the centre too.", "Densities of states are of both spins, and are converged to about 5%, except beside narrow peaks and in dips. Those at the Fermi level are averaged over about 0.1 eV, so beside a steep edge they take in its tail.", "The rest of the states lies in shells that aren't named, such as most elements' outer s, or in no orbital, as between the atoms. Most metals' empty p shells aren't projected on, so their neighbours' counts and shares take in part of that weight.", "The d shell of Yb is wide enough to take in part of the neighbours' states, so its weight in the filled states and at the Fermi level can be too high.", "These states are calculated without spin–orbit coupling, which would split Yb 4f.", "The remaining notes are on the crystal's structure and ground state.", "r²SCAN binds trivalent Yb too weakly, by about 0.6 eV for each Yb atom beyond its usual error, and divalent YbCl₂ by 0.4, in our tests against measurement. It also puts Yb's filled 4f levels too high, which narrows the gap of a compound of divalent Yb or closes it.", "r²SCAN can give a metal moments that are too large, or that the real one lacks, and can choose the wrong order."], "structure": {"cell": {"a": 3.361}, "sites": [["Yb", "1a", 0, 0, 0], ["Rh", "1b", 0.5, 0.5, 0.5]], "relaxed_in": "r²SCAN", "starting_structure": "a calculated one from the Materials Project"}, "values": {"filled_shells": {"Yb 5d": {"electrons_per_atom": 1.9, "centre_eV": -2.45, "lower_mark_eV": -3.7, "upper_mark_eV": -0.7}, "Yb 4f": {"electrons_per_atom": 13.4, "centre_eV": -1.16, "lower_mark_eV": -1.8, "upper_mark_eV": -0.6}, "Rh 4d": {"electrons_per_atom": 8.4, "centre_eV": -2.19, "lower_mark_eV": -3.3, "upper_mark_eV": -1.0}}, "states_at_the_fermi_level_per_eV_per_atom": 1.82, "mean_states_per_eV_per_atom_in_ranges_from_the_fermi_level": {"−1.5 to 0 eV": 4.6, "−0.3 to 0 eV": 1.05, "0 to 0.3 eV": 1.26, "0 to 1.5 eV": 0.6}, "shares_at_the_fermi_level_percent": {"Yb 4f": 79, "Yb 5d": 9, "Rh 4d": 8, "the rest": 4}, "states_at_the_fermi_level_per_eV_per_atom_of_its_element": {"Yb 5d": 0.33, "Yb 4f": 2.87, "Rh 4d": 0.29}}, "ground_state": {"method": "r²SCAN", "program": "our DFT code", "energy_above_hull_meV_per_atom": 0, "magnetic_order": "ferromagnetic"}, "notes_on_the_results": {"notes": ["Within 1.5 eV of the Fermi level the density of states, per eV and atom and averaged over about 0.1 eV, is highest (11.63) at −1.30 eV. It stays above half of that from −1.43 to −1.02 eV. Within 1.5 eV of the Fermi level it is lowest (0.34) at +0.55 eV."]}, "run_times": {"this_property": ["Our DFT code, r²SCAN single point with density of states, 2 runs (2 atoms, 20×20×20 k-mesh for the density of states, spin-polarised): 21 s (11×11×11 k-mesh) and 41 s (16×16×16 k-mesh) on 4 vCPUs (AMD EPYC)."]}}